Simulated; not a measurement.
{"formula": "BaSbO3", "space_group": "R-3", "property": "Mössbauer parameters", "of": {"nucleus": "121Sb"}, "method": {"name": "r²SCAN", "program": "dft", "known_error": "In our tests its isomer shifts missed 16 measured ones by 0.5 mm/s on average, and its quadrupole couplings missed 83 measured ones of various elements, three of them Sb's, by 10% in the median."}, "notes": ["The parameters are for atoms at rest. Velocities are for the γ ray of 37.13 keV. The coupling is eQVzz, for the ground level's tabulated quadrupole moment Q of −543 mb (Stone, IAEA, INDC(NDS)-0833, 2021). A site's number counts its element's sites in the structure's order.", "The isomer shift is against InSb, from the density at the nucleus by a straight line that is fitted to the measured shifts of 16 sites. In our tests that line put InSb itself at +0.47 mm/s, and not at zero. How well it ranks similar crystals hasn't been tested.", "Spin–orbit coupling is left out, which can move the gradients at and beside Sb. In our tests it moved some heavy elements' by next to nothing, and Bi's in Bi₂Se₃ by over half."], "structure": {"cell": {"a": 6.007, "c": 14.652}, "sites": [["Ba", "6c", 0, 0, 0.2502], ["Sb", "3a", 0, 0, 0], ["Sb", "3b", 0, 0, 0.5], ["O", "18f", 0.0192, 0.4816, 0.2457]], "relaxed_in": "r²SCAN", "starting_structure": "a calculated one from the Open Quantum Materials Database"}, "values": {"sites": {"Sb1": {"isomer_shift_mm_per_s": -10.71, "quadrupole_coupling_mm_per_s": -0.02, "Vzz_1e21_V_per_m2": 0.048, "asymmetry": 0, "Vzz_axis": "along c"}, "Sb2": {"isomer_shift_mm_per_s": 6.42, "quadrupole_coupling_mm_per_s": -0.02, "Vzz_1e21_V_per_m2": 0.039, "asymmetry": 0, "Vzz_axis": "along c"}}, "mean_isomer_shift_mm_per_s": -2.14}, "ground_state": {"method": "r²SCAN", "program": "dft", "energy_above_hull_meV_per_atom": 69, "magnetic_order": "none"}, "notes_on_the_results": {"notes": ["By Löwdin's projections, Sb1's valence shell holds 1.74 s and 1.62 p electrons, of which the p orbital along the axis of Vzz holds 0.54 electrons, and the two across it 0.54 each on average; Sb2's valence shell holds 1.02 s and 1.80 p electrons, of which the p orbital along the axis of Vzz holds 0.60 electrons, and the two across it 0.60 each on average. These counts move charge from anions to cations, so they compare only between sites with like neighbours, and to about 0.03 electron. In our tests an imbalance of under 0.2 electron followed the gradient poorly. In a few test crystals an s electron was worth about −19 mm/s of shift, and a p electron +1.", "The remaining notes are on the crystal's structure and ground state.", "At its size, the gap in r²SCAN is typically 20 to 40% too narrow, by our tests, and can be under half the real one."]}, "run_times": {"this_property": ["r²SCAN single point with electric field gradients (10 atoms, 7×7×7 k-mesh): 11 s on 4 vCPUs (AMD EPYC).", "r²SCAN single point (10 atoms, 7×7×7 k-mesh): 18 s on 4 vCPUs (AMD EPYC).", "Together these used 1.9 vCPU-minutes."]}}